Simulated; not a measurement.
{"formula": "MnIn5Br8", "space_group": "R3m", "property": "orbital make-up of the electronic states", "method": {"name": "r²SCAN+U+rVV10 (U = 1.7 eV on Mn), with Löwdin's projections of the states", "program": "our DFT code", "known_error": "In our tests on eleven compounds of Cr to Ni, VASP's U, which acts on other orbitals than our DFT code's, gave the d states 1 to 9 points more of the valence edge, in one made the lowest empty state another band's, and moved the d states' centre up by up to 0.4 eV and the anion's p down by up to 0.6 in the five where those were compared, while another choice of orbitals often changes a share by 10 to 60% of itself."}, "notes": ["Our DFT code projects the states on free atoms' orbitals, made orthogonal by Löwdin's method, and our own script averages over energy, so counts and shares are approximate.", "A shell's centre is the mean energy of the middle 80% of its filled states, over all its element's atoms, and its marks are the means around their 10% and 90% points. Its count includes its share of the bonds, so a formally empty shell has one too.", "Energies are from the valence-band top, and states are counted down to −12 eV, or −17 for In 5s, In 5p and Br 4p. A shell may have gaps between its marks, so its centre is a mean and needn't be a level. Weight in a distant band can pull a mark far out, and the centre too.", "The U lowers the filled states of the shell that it acts on and raises the empty ones, so these figures depend on its size.", "The shares of the highest filled and the lowest empty state are means over any states that are degenerate with them. Those within 0.3 eV can differ, since a flatter band nearby can outweigh that state.", "The rest of the states lies in shells that aren't named, such as most elements' outer s, or in no orbital, as between the atoms. Most metals' empty p shells aren't projected on, so their neighbours' counts and shares take in part of that weight.", "These states are calculated without spin–orbit coupling, which would split Br 4p and In 5p.", "The remaining notes are on the crystal's structure and ground state.", "In our tests on five chlorides and bromides, the gap in r²SCAN with a U was up to 1.5 eV too narrow.", "r²SCAN+U+rVV10 can choose the wrong magnetic order, or give one to a crystal that really has none."], "caution": "The crystal's structure or ground state is in some doubt; see the notes after the results.", "values": {"filled_shells": {"Mn 3d": {"electrons_per_atom": 5.2, "centre_eV": -3.95, "lower_mark_eV": -4.9, "upper_mark_eV": -1.8}, "In 5s": {"electrons_per_atom": 1.8, "centre_eV": -2.86, "lower_mark_eV": -5.5, "upper_mark_eV": -0.3}, "In 5p": {"electrons_per_atom": 0.9, "centre_eV": null, "lower_mark_eV": null, "upper_mark_eV": -1.7}, "Br 4p": {"electrons_per_atom": 5.4, "centre_eV": -2.84, "lower_mark_eV": -4.6, "upper_mark_eV": -1.3}}, "shares_within_0.3_eV_of_the_valence_band_top_percent": {"In 5s": 43, "Br 4p": 42, "In 5p": 11, "Mn 3d": 1, "the rest": 3}, "shares_within_0.3_eV_of_the_conduction_band_bottom_percent": {"In 5s": 45, "Br 4p": 32, "In 5p": 18, "the rest": 5}, "shares_of_the_highest_filled_state_percent": {"In 5s": 43, "Br 4p": 43, "In 5p": 11, "the rest": 3}, "shares_of_the_lowest_empty_state_percent": {"In 5s": 35, "In 5p": 34, "Br 4p": 22, "the rest": 10}, "other_spins_edge_below_the_valence_band_top_eV": 0.19, "other_spins_edge_above_the_conduction_band_bottom_eV": 1.91, "top_and_bottom_have_opposite_spins": true}, "structure": {"cell": {"a": 9.408, "c": 19.107}, "sites": [["Mn", "3a", 0, 0, 0], ["In", "3a", 0, 0, 0.2132], ["In", "3a", 0, 0, 0.6419], ["In", "9b", 0.1612, 0.8388, 0.4506], ["Br", "3a", 0, 0, 0.3552], ["Br", "3a", 0, 0, 0.8691], ["Br", "9b", 0.1733, 0.8267, 0.2197], ["Br", "9b", 0.1902, 0.8098, 0.7133]], "relaxed_in": "r²SCAN+U+rVV10 (U = 1.7 eV on Mn)", "starting_structure": "a calculated one from the Alexandria database"}, "ground_state": {"method": "r²SCAN+U+rVV10", "program": "our DFT code", "energy_above_hull_meV_per_atom": 131, "magnetic_order": "ferromagnetic"}, "notes_on_the_results": {"notes": ["Part of In 5p lies far down, among the s bands, which pull its lower mark down to −15.1 eV, and can pull its centre too, which comes out at −4.97 eV, so neither is given as a value.", "The remaining notes are on the crystal's structure and ground state.", "The crystal's relaxation moved far from the starting structure.", "The crystal's relaxation began in space group F-43m with 14 atoms in the primitive cell, and didn't keep that symmetry.", "The electrons with a U may settle in several states, and this is the lowest that a search found in this cell."]}, "run_times": {"this_property": ["Our DFT code, r²SCAN+U+rVV10 single point with density of states (14 atoms, 4×4×4 k-mesh, 8×8×8 k-mesh for the density of states, spin-polarised): 2.4 min on 16 vCPUs (Intel Xeon)."]}}